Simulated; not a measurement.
{"formula": "Cd4ZnS5", "space_group": "R3m", "property": "Pockels effect", "method": {"name": "r²SCAN perturbation theory for χ⁽²⁾, the Raman tensors, the Born charges and the vibrations at Γ, in a clamped cell at 0 K and at low optical frequency", "program": "The DFT code, with our own scripts for combining those by Veithen, Gonze and Ghosez's formula", "known_error": "In our tests on ten bulk crystals with gaps over 1.5 eV in r²SCAN, a main entry was typically 16% from the measured one and 0.6 to 1.3 times it, but three or four times off against films of AlN and GaN, and other entries were rougher."}, "notes": ["r is in Voigt's notation, with x along a and z along c. Symmetry gives the entries that aren't listed, and all change sign in the inverted crystal.", "Each largest value is over all polarisations of the light and directions of the field. The field's sense, which isn't given, is the one that makes r positive, and its parts' signs follow that.", "A field E changes the refractive index n by −n³rE/2.", "The remaining notes are on the crystal's structure and ground state.", "The gap in r²SCAN is typically 20 to 30% too narrow, by our tests."], "structure": {"cell": {"a": 4.078, "c": 50.371}, "sites": [["Cd", "3a", 0, 0, 0], ["Cd", "3a", 0, 0, 0.1963], ["Cd", "3a", 0, 0, 0.4019], ["Cd", "3a", 0, 0, 0.5981], ["Zn", "3a", 0, 0, 0.7988], ["S", "3a", 0, 0, 0.0503], ["S", "3a", 0, 0, 0.2465], ["S", "3a", 0, 0, 0.4524], ["S", "3a", 0, 0, 0.6484], ["S", "3a", 0, 0, 0.8449]], "relaxed_in": "r²SCAN", "starting_structure": "a calculated one from the Alexandria database"}, "values": {"largest_r_pm_per_V": 3.69, "largest_n3r_pm_per_V": 48.4, "largest_n3r_over_the_permittivity_along_the_field_pm_per_V": 5.43, "of_the_largest_r": {"light_polarised": "along c", "field": "along c", "electrons_part_pm_per_V": 2.61, "ions_part_pm_per_V": 1.08, "clamped_permittivity_along_the_field": 8.92, "vibrations_that_give_most": [{"frequency_cm-1": 243, "part_pm_per_V": 0.94, "kinetic_energy": "76% on S and 17% on Cd"}]}, "r_pm_per_V": {"r33": -3.69, "r22": 2.51, "r51": 1.7, "r13": 1.51}, "electrons_parts_pm_per_V": {"r33": -2.61, "r22": 1.54, "r51": 1.02, "r13": 1.04}, "ions_parts_pm_per_V": {"r33": -1.08, "r22": 0.97, "r51": 0.68, "r13": 0.48}, "refractive_indices_for_light_polarised": {"across c": 2.341, "along c": 2.358}}, "ground_state": {"method": "r²SCAN", "program": "dft", "energy_above_hull_meV_per_atom": 24, "magnetic_order": "none"}, "notes_on_the_results": {"notes": ["The electrons' response keeps r²SCAN's own gap, which is about 1.6 eV on its k-mesh, though a mesh can miss the band edges. The cell is clamped, as above its acoustic resonances, so the part that a piezoelectric strain adds is left out.", "The product n³r is largest for about the same light and field as r.", "The ratio of n³r to the clamped permittivity along the field is largest for about the same light and field as r."]}, "run_times": {"this_property": ["r²SCAN DFPT Raman tensors and χ⁽²⁾ with their ground state (10 atoms, 49 k-points, 392-point k-mesh for the density and further k-points of its own for the field's response): 6.7 min on 16 vCPUs (AMD EPYC).", "r²SCAN DFPT Γ-point phonons, permittivity and Born charges with their ground state (10 atoms, 100 k-points, further k-points of its own for the field's response): 55 s on 16 vCPUs (AMD EPYC).", "Together these used 2.0 vCPU-hours."]}}